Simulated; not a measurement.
{"material": "ZrO2 with Sr on 6.25% of the cation sites and compensating vacancies on 3.12% of the O sites, as a (111) film at -2% biaxial strain", "series": ["ZrO2 with n Sr on cation sites and n anion vacancies, in a cell of 32 formula units, as a (111) film at -2% strain: the number n changes", "Fluorite oxides with 2 Sr on cation sites and 2 anion vacancies, in a cell of 32 formula units, as a (111) film at -2% strain: the host changes", "ZrO2 with 2 Sr on cation sites and 2 anion vacancies, in a cell of 32 formula units, as a (111) film: the strain changes", "ZrO2 with 2 X on cation sites and 2 anion vacancies, in a cell of 32 formula units, as a (111) film at -2% strain: the element X changes"], "method": "Plane-wave PAW DFT in our DFT code, with static nuclei, in a neutral periodic cell of 32 formula units, Zr30Sr2O62. Structures were searched with the learned potential PET-MAD, which also proposed the steps, and relaxed on r²SCAN+rVV10's forces at the k-point (¼, ¼, ¼). Values in r²SCAN, PBEsol and LDA are each relaxed again in that functional, on its own lattice, and HSE06's are single points on the r²SCAN+rVV10 structures. Energies, gaps and charges are taken on four k-points that include Γ, after a search for lower electronic states, which also tries spin in the main method, and in the others if the gap is narrow. A gap is between the last filled and the first empty level there, a defect's included. The smooth cutoff is centred at 570 eV, or 510 eV in HSE06. The film is a bulk cell with no surfaces, whose plane is held at this strain from the same composition's stress-free polar phase (positive is tensile). It can stretch and shear out of that plane. The polar phase's long axis is a, its polar and spacer layers alternate along b, and its polar axis is c. Space groups are those of the pure oxides. The starting state was tested for a plateau by relaxing its atoms further, towards 0.001 eV/Å, and then its cell if they moved, and any fall of over 0.5 meV per formula unit was kept. The reversed states and any minimum on a route weren't tested so. The cations are in one fixed quasi-random arrangement. Coordinations are Hoppe's effective ones, with their weighted bond lengths. The dopants' and vacancies' sites aren't searched again in the reversed state, so it can differ in energy. Uniform reversal is a climbing elastic band on which the rows of anions along c are held in step, as is the ions' net shift along a and b. The atoms are otherwise free. A barrier is its top over the starting state. That top wasn't tested for a second unstable direction, so a lower way may lie beside it. The polarisation is half the charge that a reversal moves along c, by Berry phases. Those phases, and the images' and the reversed state's energies, are at (¼, ¼, ¼). The steepest slope is the field along c at which the band's own path would run downhill throughout. Nothing is relaxed in a field, so it only estimates the intrinsic coercive field. Real films switch by nuclei and moving walls, at lower fields. The free path holds no atoms, and its barrier depends on the cell's size. It was searched with PET-MAD, on which its way between the saddles rests. The other methods have only the saddle that is highest in the main one.", "known_errors": ["The checks against measurements give mean differences, for r²SCAN+rVV10 unless another method is named. Our marks were set beforehand. A value's is in brackets, and changes between compositions or stresses have to be within 50% of their size, with 80% going the right way.", "The polarisation by the tetragonal route, against spontaneous ones inferred from Y-doped HfO2 films: 12% off on 3 values (mark 20%). This met our marks.", "That polarisation, against √3 times the remanent one of (111) HfO2 films with Ce, Y or Zr: 2.1 times as large on 5 values (mark 20%); the changes are 46% off; 2 of 2 go the right way. This missed our marks. A remanent value counts only the part of a film that is polar and switches.", "The steepest slope of a uniform reversal's energy against its polarisation, on the route where it's least, against the coercive fields along c of (111) HfO2 films with Ce, Y or Zr: 7.7 times as large on 5 values (mark 50%). This missed our marks. Films switch by nuclei and moving walls.", "Barriers have no measured values. Other dopants weren't checked, nor the effects of vacancies or strain.", "VASP's r²SCAN+rVV10 differs by 4% on 22 barriers (of 74 meV per formula unit on average).", "In undoped crystals, on 24 barriers (of 106 meV per formula unit on average), the differences from the RPA are 5% for r²SCAN+rVV10, 7% for r²SCAN, 5% for PBEsol, 9% for LDA and 12% for HSE06.", "The free path is searched twice, the second time harder, and the lower sound one is kept. ", "Our DFT code warns that the Berry phases' mesh is coarse, but 2×2×4 k-points changed 15 polarisations by 0.3% at most.", "Another quasi-random arrangement of the dopants changed 48 uniform barriers by 11% on average, and 37 meV per formula unit at most."], "doubts": ["Some of these results are doubtful; see the notes after them."], "starting_state": {"r²SCAN+rVV10": {"a_b_c_A": [5.253, 5.042, 5.113], "angles_deg": [88.2, 88.4, 88.4], "volume_per_cation_site_A3": 33.82, "by_element": {"Sr": {"coordination": 6.6, "bond_A": 2.453, "bader_charge_e": 1.6}, "Zr": {"coordination": 6.5, "bond_A": 2.126, "bader_charge_e": 2.68}, "O": {"coordination": 3.3, "bond_A": 2.129, "bader_charge_e": -1.35}}, "mean_anion_shifts_from_fluorite_A": {"tetragonal_along_a": 0.347, "polar_along_c": 0.267, "antipolar_along_c": 0.26}, "mean_stress_in_the_plane_GPa": -6.7}, "gap_eV": {"r²SCAN+rVV10": 4.1, "HSE06": 5.22}}, "uniform_reversal": {"by the tetragonal structure": {"motion": "The threefold oxygens go back through their fluorite sites, and the same layers end polar.", "no_band_to_a_reversed_state": "In r²SCAN+rVV10 the reversed state relaxed to a structure nearer to the tetragonal phase. It ended 0.34 Å rms from the pure tetragonal phase, with 3 atoms over 0.7 Å from its sites, and 20% of the way to the antipolar phase.", "r²SCAN+rVV10": {"tetragonal_minimum": "a distorted one, in which only 49% of the Hf and Zr that could have eight bonds keep them", "anions'_mean_travel_against_the_cations_A": 0.252, "effective_charge_of_an_anion_over_that_travel_e": -2.0, "images": {"charge_switched_uC_per_cm2": [0.0, 7.1, 14.2, 21.9, 32.0, 40.1, 46.2], "energy_meV_per_formula_unit": [0.0, 5.7, 14.5, 18.5, 10.7, -0.6, -5.4], "largest_force_left_eV_per_A": 0.03}}, "top": {"r²SCAN+rVV10": {"a_b_c_A": [5.246, 5.075, 5.117], "angles_deg": [87.8, 88.4, 88.2], "volume_per_cation_site_A3": 34.01, "by_element": {"Sr": {"coordination": 7.1, "bond_A": 2.459, "bader_charge_e": 1.6}, "Zr": {"coordination": 6.4, "bond_A": 2.127, "bader_charge_e": 2.68}, "O": {"coordination": 3.2, "bond_A": 2.132, "bader_charge_e": -1.35}}, "mean_anion_shifts_from_fluorite_A": {"tetragonal_along_a": 0.282, "polar_along_c": 0.141, "antipolar_along_c": 0.127}, "mean_stress_in_the_plane_GPa": -5.2}, "gap_eV": {"r²SCAN+rVV10": 4.27, "HSE06": 5.38}}}, "with the layers changing roles": {"motion": "The spacer layers turn polar as the polar ones turn into spacers. Halfway is the Pbcn structure, or the tetragonal one where the antipolar shift vanishes.", "no_band_to_a_reversed_state": "In r²SCAN+rVV10 the reversed state relaxed to a structure nearer to the tetragonal phase. It ended 0.34 Å rms from the pure tetragonal phase, with 3 atoms over 0.7 Å from its sites, and 20% of the way to the antipolar phase."}, "across the cation planes": {"motion": "The threefold oxygens go on through a plane of cations, by the Pbcm structure. That moves charge the opposite way to the other two routes.", "barrier_meV_per_formula_unit": {"r²SCAN+rVV10": 106.3, "r²SCAN": 117.3, "PBEsol": 111.3, "LDA": 119.1, "HSE06": 134.1}, "polarisation_uC_per_cm2": {"r²SCAN+rVV10": 62.4, "r²SCAN": 63.8, "PBEsol": 63.4, "LDA": 69.2}, "steepest_slope_as_a_field_there_and_back_MV_per_cm": {"r²SCAN+rVV10": [13.1, 15.4], "r²SCAN": [13.9, 16.1], "PBEsol": [13.5, 16.0], "LDA": [13.3, 15.9]}, "reversed_state's_energy_meV_per_formula_unit": {"r²SCAN+rVV10": 0.7, "r²SCAN": 2.5, "PBEsol": 2.4, "LDA": 7.4}, "r²SCAN+rVV10": {"polarisation_normal_to_the_film_uC_per_cm2": 37.2, "anions'_mean_travel_against_the_cations_A": 0.68, "effective_charge_of_an_anion_over_that_travel_e": -2.0, "images": {"charge_switched_uC_per_cm2": [0.0, 6.2, 15.1, 28.2, 45.5, 66.0, 81.9, 95.7, 107.6, 117.3, 124.8], "energy_meV_per_formula_unit": [0.0, 3.1, 14.7, 49.9, 87.8, 106.5, 95.4, 67.0, 30.0, 6.1, 0.7], "largest_force_left_eV_per_A": 0.05}}, "top": {"r²SCAN+rVV10": {"a_b_c_A": [5.277, 4.99, 5.06], "angles_deg": [89.4, 88.7, 88.7], "volume_per_cation_site_A3": 33.29, "by_element": {"Sr": {"coordination": 6.3, "bond_A": 2.47, "bader_charge_e": 1.59}, "Zr": {"coordination": 6.1, "bond_A": 2.116, "bader_charge_e": 2.66}, "O": {"coordination": 3.0, "bond_A": 2.111, "bader_charge_e": -1.34}}, "mean_anion_shifts_from_fluorite_A": {"tetragonal_along_a": 0.344, "polar_along_c": 0.619, "antipolar_along_c": 0.621}, "mean_stress_in_the_plane_GPa": -5.1}, "gap_eV": {"r²SCAN+rVV10": 3.81, "HSE06": 4.88}}}}, "lowest_free_path_found": {"search": "PET-MAD relaxed 2 paths, towards 1 reversed state. The one that was kept, by its r²SCAN+rVV10 top, began as the route across the cation planes, taken by single rows of oxygen. It has 5 high summits in PET-MAD, of which r²SCAN+rVV10 refined 1.", "barrier_meV_per_formula_unit": {"r²SCAN+rVV10": 20.8, "r²SCAN": 21.4, "PBEsol": 19.8, "LDA": 27.3, "HSE06": 23.8}, "PET-MAD": {"deepest_well_on_the_way_under_both_polar_states_meV_per_formula_unit": 26}, "r²SCAN+rVV10": {"barrier_eV_per_cell": 0.67, "barrier_over_the_lowest_uniform_one": 0.2, "rows_of_oxygen_at_the_top": {"under a fifth of the way": 5, "on their way": 3, "over four fifths of the way": 0}}, "top": {"r²SCAN+rVV10": {"a_b_c_A": [5.235, 5.062, 5.139], "angles_deg": [87.7, 88.3, 88.4], "volume_per_cation_site_A3": 33.99, "by_element": {"Sr": {"coordination": 6.9, "bond_A": 2.481, "bader_charge_e": 1.6}, "Zr": {"coordination": 6.4, "bond_A": 2.127, "bader_charge_e": 2.67}, "O": {"coordination": 3.2, "bond_A": 2.129, "bader_charge_e": -1.34}}, "mean_anion_shifts_from_fluorite_A": {"tetragonal_along_a": 0.331, "polar_along_c": 0.38, "antipolar_along_c": 0.379}, "mean_stress_in_the_plane_GPa": -4.8}, "gap_eV": {"r²SCAN+rVV10": 3.94, "HSE06": 5.08}}}, "changes": {"from": "ZrO2 with Sr on 6.25% of the cation sites and compensating vacancies on 3.12% of the O sites, as a (111) film at 0% biaxial strain", "the barrier to uniform reversal across the cation planes, in meV per formula unit": {"r²SCAN+rVV10": -13.7, "r²SCAN": -11.2, "PBEsol": -10.7, "LDA": -4.1, "HSE06": -10.0, "methods_agree_on_the_sign": "yes"}, "the barrier on the lowest free path found, in meV per formula unit": {"r²SCAN+rVV10": -2.6, "r²SCAN": -7.2, "PBEsol": -5.9, "LDA": 2.8, "HSE06": -10.8, "methods_agree_on_the_sign": "no"}, "the polarisation that reverses across the cation planes, in μC/cm²": {"r²SCAN+rVV10": 0.1, "r²SCAN": 0.3, "PBEsol": 0.9, "LDA": 6.5, "methods_agree_on_the_sign": "too close to tell"}}, "r²SCAN+rVV10_structure_at_the_top_across_the_cation_planes": {"cell_A": [[10.554, 0.047, 0.055], [0.179, 9.978, 0.055], [0.179, 0.047, 10.118]], "fractional_positions": {"Sr": "0.0004 0.9868 0.9851; 0.2498 0.4914 0.2207", "Zr": "0.0154 0.0071 0.4786; 0.9816 0.2462 0.2357; 0.9822 0.2426 0.7278; 0.0141 0.5164 0.9727; 0.0198 0.5086 0.4724; 0.9951 0.7349 0.2332; 0.9839 0.7365 0.7123; 0.2339 0.0203 0.2349; 0.2278 0.0086 0.7335; 0.2545 0.2313 0.9713; 0.2640 0.2344 0.4915; 0.2339 0.5100 0.7271; 0.2671 0.7457 0.9617; 0.2675 0.7404 0.4753; 0.5116 0.0160 0.9742; 0.5205 0.0080 0.4717; 0.4945 0.2450 0.2281; 0.4876 0.2338 0.7164; 0.5084 0.5173 0.9872; 0.5124 0.5149 0.4740; 0.4841 0.7451 0.2329; 0.4827 0.7480 0.7278; 0.7398 0.0182 0.2190; 0.7376 0.0187 0.7311; 0.7652 0.2433 0.9690; 0.7674 0.2439 0.4723; 0.7375 0.5176 0.2288; 0.7285 0.5098 0.7336; 0.7539 0.7419 0.9745; 0.7606 0.7306 0.4853", "O": "0.1298 0.1659 0.1095; 0.1280 0.1603 0.3553; 0.1185 0.1438 0.6026; 0.1243 0.1585 0.8447; 0.0363 0.4321 0.2398; 0.1921 0.4189 0.4781; 0.0535 0.4278 0.7280; 0.1903 0.4238 0.9605; 0.1151 0.6746 0.0904; 0.1244 0.6565 0.3599; 0.1288 0.6433 0.6004; 0.1178 0.6585 0.8489; 0.0587 0.9246 0.2539; 0.1964 0.9283 0.4838; 0.0547 0.9193 0.7265; 0.2137 0.9341 0.9570; 0.3738 0.1030 0.1022; 0.3727 0.1140 0.3471; 0.3776 0.0931 0.5991; 0.3779 0.1142 0.8481; 0.4347 0.3338 0.4374; 0.3078 0.3233 0.6988; 0.4128 0.3451 0.0459; 0.3819 0.6342 0.0963; 0.3855 0.6134 0.3558; 0.3746 0.5986 0.6030; 0.3733 0.5931 0.8517; 0.3104 0.8384 0.2482; 0.4474 0.8271 0.4889; 0.3004 0.8195 0.7299; 0.4503 0.8329 0.9461; 0.6228 0.1561 0.1026; 0.6274 0.1521 0.3510; 0.6253 0.1497 0.5959; 0.6178 0.1557 0.8527; 0.5537 0.4372 0.2280; 0.6891 0.4276 0.4846; 0.5502 0.4186 0.7347; 0.6861 0.4282 0.9743; 0.6238 0.6566 0.1002; 0.6298 0.6553 0.3511; 0.6224 0.6487 0.6059; 0.6202 0.6516 0.8527; 0.5622 0.9278 0.2373; 0.6993 0.9190 0.4704; 0.5620 0.9280 0.7203; 0.6939 0.9362 0.9789; 0.8646 0.1304 0.1079; 0.8757 0.0950 0.3519; 0.8727 0.1006 0.6007; 0.8652 0.1109 0.8474; 0.7970 0.3312 0.2552; 0.9445 0.3242 0.4762; 0.7994 0.3260 0.7240; 0.9365 0.3374 0.9626; 0.8723 0.6048 0.1014; 0.8715 0.6137 0.3541; 0.8702 0.5943 0.6065; 0.8742 0.6096 0.8559; 0.8361 0.8458 0.1592; 0.9380 0.8229 0.5063; 0.8128 0.8340 0.7719"}}, "notes_on_the_results": {"doubts": ["In PET-MAD the free path passes through a structure 26 meV per formula unit below both polar states. The barrier that is given counts from the start, and the climb out of that structure is larger."]}, "run_times": ["tighter r²SCAN+rVV10 relaxations of the phases in our DFT code, 4 runs (94 atoms): 46 to 90 s each on 8 vCPUs (AMD EPYC, AMD EPYC 9755).", "one route's r²SCAN+rVV10 relaxations and elastic bands in our DFT code, with starts and steps from PET-MAD, 3 runs (94 atoms): 429 to 1,043 s each on 8 vCPUs (AMD EPYC 9755).", "a search for paths with PET-MAD, and its r²SCAN+rVV10 saddles in our DFT code, 2 runs (94 atoms): 609 to 799 s each on 16 vCPUs (Intel Xeon 6975P-C).", "r²SCAN+rVV10 single points in our DFT code, with a search for lower electronic states and Bader charges (94 atoms): 1,582 s on 8 vCPUs (AMD EPYC 9755).", "the phases, bands and saddle relaxed again in r²SCAN, in our DFT code, with steps from PET-MAD (94 atoms): 563 s on 8 vCPUs (AMD EPYC 9755).", "tighter r²SCAN relaxations of the phases in our DFT code (94 atoms): 349 s on 8 vCPUs (AMD EPYC 9755).", "r²SCAN single points in our DFT code, with a search for lower electronic states (94 atoms): 548 s on 8 vCPUs (AMD EPYC 9755).", "the phases, bands and saddle relaxed again in PBEsol, in our DFT code, with steps from PET-MAD (94 atoms): 483 s on 8 vCPUs (AMD EPYC 9755).", "tighter PBEsol relaxations of the phases in our DFT code (94 atoms): 231 s on 8 vCPUs (AMD EPYC 9755).", "PBEsol single points in our DFT code, with a search for lower electronic states (94 atoms): 125 s on 8 vCPUs (AMD EPYC 9755).", "the phases, bands and saddle relaxed again in LDA, in our DFT code, with steps from PET-MAD (94 atoms): 767 s on 8 vCPUs (AMD EPYC 9755).", "tighter LDA relaxations of the phases in our DFT code (94 atoms): 95 s on 8 vCPUs (AMD EPYC 9755).", "LDA single points in our DFT code, with a search for lower electronic states (94 atoms): 97 s on 8 vCPUs (AMD EPYC 9755).", "HSE06 single points in our DFT code, with a search for lower electronic states (94 atoms): 41 s on one H100.", "r²SCAN+rVV10 single points in our DFT code, with a search for lower electronic states and Berry phases (94 atoms): 1,025 s on 8 vCPUs (AMD EPYC 9755).", "r²SCAN single points in our DFT code, with a search for lower electronic states and Berry phases (94 atoms): 527 s on 8 vCPUs (AMD EPYC 9755).", "PBEsol single points in our DFT code, with a search for lower electronic states and Berry phases (94 atoms): 141 s on 8 vCPUs (AMD EPYC 9755).", "LDA single points in our DFT code, with a search for lower electronic states and Berry phases (94 atoms): 133 s on 8 vCPUs (AMD EPYC 9755)."]}